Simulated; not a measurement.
{"subject": "Diffusion of one C adatom on bare WC(0001), ending in W", "series": ["Adatoms on bare WC(0001), ending in W, in which the adatom changes", "C adatoms on bare faces of compounds and semiconductors, in which the substrate changes"], "substrate": "The cell has W₄₈C₃₆ and one adatom, in 10.07 × 10.07 Å at 120°, and is 24.0 Å high. The slab was cut from the bulk crystal, with 7 atomic layers, and W outermost on both sides. The lowest 3 are held at the bulk's places. Its lattice constants are r²SCAN+rVV10's. The clean slab was relaxed in each semilocal method, also from one random shake, which found nothing lower by over 0.02 eV.", "method": {"r²SCAN+rVV10": "Plane-wave PAW in the DFT code, with a cutoff of 450 eV (the middle of a smooth one), 3 × 3 k-points centred on Γ, Gaussian smearing of 0.15 eV extrapolated to zero, and a dipole correction. Sites and saddles were run without spin, unless a test of each found a lower magnetic state. Each site and saddle is converged to 0.03 eV/Å on DFT's own forces, and each saddle's DFT curvature along its path is negative or nearly zero, unless a doubt says otherwise. Forces had an SCF tolerance of 1e-6 eV an atom, which is looser than the default. Each energy had the default, and the program's search for lower electronic states.", "rev-vdW-DF2": "Converged in the same way in the same cell, with a cutoff of 420 eV. Its points began at r²SCAN+rVV10's, and it had no search of its own for other sites or paths.", "RPBE": "Converged in the same way in the same cell, with a cutoff of 420 eV. Its points began at r²SCAN+rVV10's, and it had no search of its own for other sites or paths.", "search": "The learned potential PET-MAD-S v1.6.0, corrected to this case's 16 r²SCAN+rVV10 points, proposed the structures. From 6 unlike places it found 1 site and traced 1 path between sites. Exchange with the surface's atoms isn't covered. Every energy here is DFT's, but which sites a saddle joins, and the stability of each point in other directions, rest on that corrected potential.", "left_out": "The energies have no zero-point or thermal part, and no spin–orbit coupling. The cell is neutral, and the surface has no defects but those named."}, "known_errors": ["Against 87 measured barriers on flat faces, mostly of metals, r²SCAN+rVV10's median error is 26% (0.08 eV), more often too high than too low, which misses our mark of 20%. Between cases that share an adatom or a substrate and differ by over 0.1 eV, it has the right order in 169 of 186 pairs, with a mean error of 47% of the mean difference. The measurements have errors too, and those of different laboratories sometimes differ severalfold. Only 9 of them aren't on metals (Ge(001), Si(001), TiO2(110), graphene), and there the median error is 31% (0.09 eV), or 26% in PBEsol.", "Against 26 measured adsorption energies of metal atoms, nearly all on metals, r²SCAN+rVV10's median error is 26% (0.53 eV; always guessing the measured median gives 15%), and it binds too strongly in 21. That misses our mark of 10%.", "A harder search from other starts, begun on another potential, was made for 19 random cases of this sort (4 slower ones, on the less symmetric faces above all, had not ended, and may do worse). It changed 1 of 18 barriers by over 0.03 eV (+0.12 eV), and 3 more had a value in only one of the searches. Rearranged structures are only met by chance, and it met one over 0.1 eV below the usual search's lowest in 4 of those cases. In one its lowest site was 0.1 eV (3%) lower.", "Thicker or wider slabs of this sort weren't tried with an adatom."], "meanings": "An adsorption energy is from the clean slab and the free atom, and is negative where the atom binds. A barrier for hopping is the highest saddle on the lowest route that was found from the adatom's lowest site to a copy of it, less that site's energy. A structure counts as rearranged, and not as a site, if an atom of the slab has left its place, or if the adatom lies over 2 Å below where it would touch the slab from above (by covalent radii).", "energies_eV": {"barrier for hopping, in the easiest direction": {"r²SCAN+rVV10": 0.513, "rev-vdW-DF2": 0.683, "RPBE": 0.622}, "adsorption energy": {"r²SCAN+rVV10": -7.171, "rev-vdW-DF2": -7.4, "RPBE": -6.846}}, "agreement_between_methods": ["The barrier for hopping spans 0.170 eV among these 3 methods, or 28% of their mean size.", "The adsorption energy spans 0.554 eV among these 3 methods, or 8% of their mean size.", "They agree on the sign of each energy that more than one of them gives."], "rates_per_second": {"about": "At 25, 100, 250 and 400 °C, for crossing one copy of that saddle from the site that its barrier counts from, by transition-state theory with no tunnelling or recrossing. Every method takes r²SCAN+rVV10's prefactors, which treat the adatom alone, on a held slab, as a quantum harmonic oscillator. The prefactors haven't been checked against measurements, and an error of 0.1 eV in a barrier changes a rate 49-fold at 25 °C and 5.6-fold at 400 °C.", "hopping, in the easiest direction": {"prefactor": "5.4e12, 5.5e12, 5.6e12, 5.6e12 (from vibrations of 8.8, 9.1 and 19.5 THz at the site, and 13.5 and 20.4 THz across the saddle)", "r²SCAN+rVV10": "1.2e4, 6.5e5, 6.4e7, 8.1e8", "rev-vdW-DF2": "1.5e1, 3.3e3, 1.5e6, 4.3e7", "RPBE": "1.7e2, 2.2e4, 5.7e6, 1.2e8", "fastest_over_slowest": "7.5e2, 2.0e2, 43, 19"}}, "routes_in_r²SCAN+rVV10": {"barrier for hopping, in the easiest direction": "Routes of this height span the whole plane. On the corrected potential one of them has 1 move, of 2.9 Å, and advances by (2.5, -1.4) Å."}, "sites_and_saddles_in_r²SCAN+rVV10": {"lowest site": {"nearest_neighbours_A": "1 W at 2.03, 2 W at 2.04", "height_over_the_clean_slab's_outermost_atom_A": 1.23, "most_displaced_atom_of_the_slab": "W, by 0.06 Å", "adatom's_Bader_charge_e": -1.26, "adatom's_Hirshfeld_moment_muB": 0.0, "change_in_the_work_function_eV": 0.21, "atoms_around_the_adatom_A": "C 0.00 0.00 0.00; W -1.66 0.00 -1.17; W 0.84 -1.44 -1.17; W 0.84 1.44 -1.17; C 0.00 0.00 -2.61; W -1.69 -2.93 -1.24; W -1.69 2.93 -1.24; W 3.38 0.00 -1.24; C -2.51 -1.46 -2.60; C -2.51 1.46 -2.60; C 0.00 -2.91 -2.60; C 0.00 2.91 -2.60; C 2.52 -1.45 -2.60; C 2.52 1.45 -2.60"}, "saddle of the hop": {"energy_over_the_lowest_site_eV": 0.513, "nearest_neighbours_A": "1 W at 1.93, 2 W at 2.09", "height_over_the_clean_slab's_outermost_atom_A": 1.18, "most_displaced_atom_of_the_slab": "W, by 0.11 Å", "adatom's_Bader_charge_e": -1.32, "adatom's_Hirshfeld_moment_muB": 0.0, "change_in_the_work_function_eV": -0.12, "adatom's_rough_share_of_the_motion_along_the_path": 0.66, "atoms_around_the_adatom_A": "C 0.00 0.00 0.00; W -0.79 -1.37 -1.12; W -0.72 1.62 -1.11; W 1.77 0.19 -1.11; C -1.62 0.12 -2.50; C 0.91 -1.35 -2.50; C 0.92 1.59 -2.52; W 1.77 -2.84 -1.18; W -3.35 0.12 -1.18; W 1.76 3.05 -1.20; C -1.64 -2.84 -2.58"}}, "clean_surface": {"work_function_eV": {"r²SCAN+rVV10": 5.18, "rev-vdW-DF2": 5.11, "RPBE": 4.81}, "top_layer's_d_band_centre_from_the_Fermi_level_eV": {"r²SCAN+rVV10": {"W": 0.45}}}, "free_atom": {"moment_muB": {"r²SCAN+rVV10": 2.0, "rev-vdW-DF2": 2.0, "RPBE": 2.0}}, "run_times": ["r²SCAN+rVV10 relaxation of a clean slab (84 atoms): 477 s on 16 vCPUs (Intel Xeon).", "search for sites and paths on the learned potential PET-MAD-S v1.6.0 (85 atoms): 118 s on 8 vCPUs (AMD EPYC).", "r²SCAN+rVV10 single points that steer the search in the DFT code, 2 runs (85 atoms): 48 to 99 s each on 16 vCPUs (AMD EPYC, AMD EPYC 9755).", "search for sites and paths on the learned potential PET-MAD-S v1.6.0, corrected to the DFT points so far, 2 runs (85 atoms): 213 to 484 s each on 8 vCPUs (AMD EPYC, Intel Xeon).", "r²SCAN+rVV10 points that settle a minimum, and its search for lower states, in the DFT code (85 atoms): 458 s on 16 vCPUs (AMD EPYC).", "r²SCAN+rVV10 points that settle a saddle, and its search for lower states, in the DFT code (85 atoms): 2,220 s on 16 vCPUs (Intel Xeon).", "r²SCAN+rVV10 single point of a clean slab, with the search for lower states, in the DFT code (84 atoms): 567 s on 16 vCPUs (AMD EPYC).", "r²SCAN+rVV10 states of a free atom in the DFT code (1 atoms): 32 s on 8 vCPUs (AMD EPYC).", "r²SCAN+rVV10 single points for the adatom's vibrations in the DFT code, 2 runs (85 atoms): 245 to 248 s each on 16 vCPUs (AMD EPYC 9755).", "rev-vdW-DF2 relaxation of a clean slab, 2 runs (84 atoms): 36 to 369 s each on 16 vCPUs (AMD EPYC).", "rev-vdW-DF2 single point of a clean slab, with the search for lower states, in the DFT code (84 atoms): 295 s on 16 vCPUs (AMD EPYC).", "rev-vdW-DF2 states of a free atom in the DFT code (1 atoms): 68 s on 8 vCPUs (AMD EPYC).", "rev-vdW-DF2 points that settle a minimum, and its search for lower states, in the DFT code (85 atoms): 578 s on 16 vCPUs (Intel Xeon).", "rev-vdW-DF2 points that settle a saddle, and its search for lower states, in the DFT code (85 atoms): 534 s on 16 vCPUs (Intel Xeon).", "RPBE relaxation of a clean slab, 2 runs (84 atoms): 22 to 275 s each on 16 vCPUs (AMD EPYC).", "RPBE single point of a clean slab, with the search for lower states, in the DFT code (84 atoms): 259 s on 16 vCPUs (AMD EPYC).", "RPBE states of a free atom in the DFT code (1 atoms): 84 s on 8 vCPUs (AMD EPYC 9755).", "RPBE points that settle a minimum, and its search for lower states, in the DFT code (85 atoms): 174 s on 16 vCPUs (AMD EPYC).", "RPBE points that settle a saddle, and its search for lower states, in the DFT code (85 atoms): 336 s on 16 vCPUs (AMD EPYC)."]}